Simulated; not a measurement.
{"formula": "Y2Au5F21", "space_group": "P2/c", "property": "elastic stiffness", "method": {"name": "r²SCAN, from the stresses under small strains with the atoms relaxed, at 0 K", "program": "dft", "known_error": "In our tests of r²SCAN on semiconductors and insulators without moments, the bulk modulus was typically 6% from the measured one (167 crystals), and the shear modulus 4%, mostly too high (57)."}, "notes": ["The values leave out spin–orbit coupling.", "The remaining notes are on the crystal's structure and ground state.", "In our tests on compounds of Rh, Ir, Pd, Pt or Au with oxygen or a halogen, the gap in r²SCAN was typically 30 to 50% narrower than HSE06's, which may itself be too wide.", "With spin–orbit coupling a gap in r²SCAN is usually too narrow, so it needn't be nearer the real one than the gap without."], "caution": "Some of these results are doubtful; see the notes after them.", "values": {"bulk_modulus_GPa": null, "shear_modulus_GPa": null, "young_modulus_GPa": null, "poisson_ratio": null, "elastically_stable": null, "elastic_constants_GPa": null, "density_g_per_cm3": 6.1}, "structure": {"cell": {"a": 9.006, "b": 7.952, "c": 14.763, "beta": 126.43}, "sites": [["Y", "4g", 0.3137, 0.3296, 0.4983], ["Au", "2e", 0, 0.9738, 0.25], ["Au", "4g", 0.1931, 0.4387, 0.7072], ["Au", "4g", 0.3728, 0.1736, 0.0976], ["F", "2b", 0.5, 0.5, 0], ["F", "4g", 0.0342, 0.46, 0.416], ["F", "4g", 0.101, 0.1983, 0.8619], ["F", "4g", 0.1028, 0.1422, 0.369], ["F", "4g", 0.1939, 0.2953, 0.6018], ["F", "4g", 0.1922, 0.4145, 0.311], ["F", "4g", 0.2437, 0.1636, 0.1628], ["F", "4g", 0.3608, 0.417, 0.1056], ["F", "4g", 0.3789, 0.0681, 0.5913], ["F", "4g", 0.4135, 0.3198, 0.8224], ["F", "4g", 0.4826, 0.1739, 0.4621]], "relaxed_in": "r²SCAN", "starting_structure": "a measured one from the Crystallography Open Database"}, "ground_state": {"method": "r²SCAN", "program": "dft", "energy_above_hull_meV_per_atom": 0, "magnetic_order": "none"}, "notes_on_the_results": {"notes": ["A strain of about 1% moves atoms by up to 0.42 Å, too far for the stresses to be taken as linear in it, so there are no reliable elastic constants. The crystal is very soft along that motion, or unstable. Atoms of the site F8, counting that element's sites in the structure's order, move furthest, one of them roughly along [2−11], under the strain ε₅ = −1.5%, ε₆ = +1.5% (x along a and y in the plane of a and b).", "A linear fit to the stresses all the same gives, in GPa, C₁₁ = 39.1, C₁₂ = 19.6, C₁₃ = 25.0, C₂₂ = 65.7, C₂₃ = 10.3, C₃₃ = 67.7, C₄₄ = −4.6, C₅₅ = 19.9, C₆₆ = −10.3, C₁₅ = −0.8, C₂₅ = 0.0, C₃₅ = 9.5, C₄₆ = −20.0 (atoms relaxed under strains of about 1%, x along a and y in the plane of a and b). By those the crystal would be mechanically unstable, but such a fit can't show that it is. These numbers may be far off, and don't count as results.", "The remaining notes are on the crystal's structure and ground state.", "The ground state's band edges weren't searched for again with spin–orbit coupling, so its gap with that may be too wide."]}, "run_times": {"this_property": ["r²SCAN relaxation in a fixed cell for the elastic constants, 8 runs (56 atoms, 24 k-points): from 52 s (6 steps) to 2.1 min (8 steps) on 16 vCPUs (AMD EPYC), summing to 11 min."]}}